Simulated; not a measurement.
{"formula": "Pr2(C2O4)(HPO3)2·4H2O", "space_group": "P-1", "property": "lattice thermal conductivity", "of": {"temperature_K": 300}, "method": {"name": "the phonons' Boltzmann equation with three-phonon, four-phonon and isotope scattering, and wave-like tunnelling between branches, on forces from r²SCAN", "program": "Our DFT code, phono3py 4.13 and FourPhonon 1.3, with our own scripts for the force constants", "known_error": "In our tests near 300 K, some in PBEsol, crystals that were too anharmonic for this method or had imaginary modes came out at 0.3 to 4 times the measured value."}, "notes": ["An element's sites are numbered in the order in which the structure lists them.", "Wavevectors q are in the reciprocal axes of the conventional cell.", "Our tests of these vibrations against measurement had no crystal with a partly filled 4f shell in the core.", "The remaining notes are on the crystal's structure and ground state.", "Pr is calculated as trivalent, with its 4f electrons held in the core, so their moment and levels are left out. Its PAW file is pslibrary's, regenerated with an added f projector that was set by agreement with VASP.", "Pr's filled 4f level can really lie above the anions' bands, and narrow the gap greatly.", "The gap in r²SCAN is usually too narrow, unless a real 4f level lies inside it."], "caution": "Some of these results are doubtful; see the notes after them.", "values": {"conductivity_W_per_m_K": null}, "structure": {"cell": {"a": 6.701, "b": 7.092, "c": 7.646, "alpha": 109.89, "beta": 94.69, "gamma": 90.03}, "sites": [["Pr", "2i", 0.1325, 0.2251, 0.4363], ["H", "2i", 0.1765, 0.5188, 0.8357], ["H", "2i", 0.2885, 0.3344, 0.8706], ["H", "2i", 0.3849, 0.7144, 0.3036], ["H", "2i", 0.4413, 0.8382, 0.0603], ["H", "2i", 0.4709, 0.2383, 0.1308], ["C", "2i", 0.068, 0.9122, 0.0011], ["P", "2i", 0.3271, 0.7475, 0.483], ["O", "2i", 0.0605, 0.7621, 0.8541], ["O", "2i", 0.176, 0.9332, 0.1482], ["O", "2i", 0.1814, 0.5753, 0.4705], ["O", "2i", 0.2017, 0.9378, 0.5386], ["O", "2i", 0.2067, 0.3775, 0.7791], ["O", "2i", 0.4417, 0.2234, 1.0001], ["O", "2i", 0.4837, 0.2369, 0.3894]], "relaxed_in": "r²SCAN", "starting_structure": "a measured one from the Crystallography Open Database"}, "ground_state": {"method": "r²SCAN", "program": "our DFT code", "energy_above_hull_meV_per_atom": 118, "magnetic_order_without_4f_moments": "none"}, "notes_on_the_results": {"notes": ["The conductivity isn't settled, since the calculation gives its phonons a mean width of 42.6% of their frequencies, counting none as over 100%, which is too wide for the method, whose limit is 8%. That width may be the method's error, since the crystal has stiff bonds, with phonons up to 3684 cm⁻¹, and where such bonds swing, as in a molecular ion, this method can overstate four-phonon scattering. Without four-phonon scattering, whose calculated rates are unsure once they are so high, the mean width would be 5.4%. The fitted force constants give no imaginary phonon.", "The solution itself came to 1.35 W/(m K), as a mean over directions. That and the figures below may be far off, and count as no values. In our tests, crystals that were too anharmonic mostly came out at 0.4 to 0.9 times their measured conductivities, but CuI at 4 times. The force constants were fitted to the forces in 142 randomly displaced supercells, with Born charges found by perturbation theory in our DFT code with r²SCAN.", "By direction, the solution came to 1.23 W/(m K) along a, 1.07 along b and 1.68 along c, and its principal values are 0.70, 1.59 and 1.76. The lowest lies 40° from b.", "The heat capacity is 2.03 MJ/(m³ K). In displacements as large as classical thermal motion's, the cubic forces are 16% of the harmonic ones. The strongest bonds set that figure, which says little of a loosely held atom. Over all the modes, most of which carry little heat, the phonons' widths are on average 42.6% of their frequencies, and would be 5.4% without four-phonon scattering. Four-phonon collisions make 60% of the scattering of those that carry the heat.", "Half of the heat is carried by phonons below 35 cm⁻¹, and nine tenths below 218, in a spectrum that reaches 3684 and whose widest gap runs from 2504 to 3358. Half is carried by free paths of over 4.2 nm, in modes that hold 0.34% of the heat capacity. Half is carried by phonons that are faster than 2.2 km/s, and half by those that live longer than 1.7 ps. These medians follow whichever modes still carry the heat, so more scattering can raise them. Those figures are of the mean over directions. In the worst one, half of the heat is carried by modes that hold 0.41% of the heat capacity, and the carriers' velocities have a median component that way of 1.2 km/s, and their lifetimes a median of 1.1 ps. In the best, those are 0.16%, 1.5 km/s and 2.9 ps.", "By frequency, in steps of 50 cm⁻¹ from zero, the shares of the heat are 67, 10, 7, 6, 2, 3 and 1%, with 5% above 350. By branch, counted from the lowest at each wavevector, the first 6 carry 33, 32, 7, 3, 1 and 0%, and the other 84 together 25%.", "These are the 8 modes with the largest shares of the heat on this mesh of 175 wavevectors, each with its number of equivalent wavevectors, its frequency, speed and lifetime, and their joint share: branch 2 at q = (1/7, 0, 0), ×2, 19 cm⁻¹, 2.6 km/s, 13 ps, 9.1%; branch 2 at q = (0, 0, 1/5), ×2, 21 cm⁻¹, 2.2 km/s, 12 ps, 8.1%; branch 1 at q = (1/7, 0, 0), ×2, 15 cm⁻¹, 2.6 km/s, 9.8 ps, 6.7%; branch 2 at q = (0, 1/5, 0), ×2, 26 cm⁻¹, 2.6 km/s, 3.7 ps, 3.7%; branch 1 at q = (0, 1/5, −1/5), ×2, 23 cm⁻¹, 2.2 km/s, 4.7 ps, 3.3%; branch 1 at q = (0, 1/5, 0), ×2, 22 cm⁻¹, 1.9 km/s, 5.5 ps, 3.0%; branch 2 at q = (0, 1/5, −1/5), ×2, 27 cm⁻¹, 2.5 km/s, 3.3 ps, 3.0%; branch 1 at q = (0, 0, 1/5), ×2, 15 cm⁻¹, 1.5 km/s, 7.5 ps, 2.4%. The modes nearest Γ also stand for the longer waves that the mesh misses, so their shares, and those of the lowest frequencies, depend on the mesh. The four-phonon rates are sampled at random, so the lifetime and share of a mode that is scattered mostly that way can be far off.", "It would be 43% higher without four-phonon scattering, the same with one isotope of each element, and the same by relaxation times. Tunnelling between modes gives 86% of it, or 1.2 W/(m K), which is left out of the shares of the heat above. Our own correction for the longest sound waves, which phono3py's mesh samples poorly, gives 3% of the conductivity. In grains of 100 nm, whose walls scatter every phonon, it is 1.33 W/(m K), or 99% as much. That includes 1.2 W/(m K) of tunnelling, which was calculated again with the walls' scattering added to the modes' widths. Of the heat in those grains, tunnelling aside, half is carried below 38 cm⁻¹ and nine tenths below 239, and the lowest three branches carry 68%. With tunnelling, the conductivity within such a grain is 1.20 W/(m K) along a, 1.06 along b and 1.67 along c. Tunnelling isn't calculated again for the mean values without four-phonon scattering and with one isotope of each element, but is held at 1.2 W/(m K).", "By the fitted force constants, the lowest optical mode at Γ is 55 cm⁻¹, with 86% of its kinetic energy on O (79% on O6); and the lowest mode of the waves that double the cell, at q = (0, 0, 1/2), is 27 cm⁻¹, with 60% of its kinetic energy on Pr, 27% on O and 13% on P. Under 40 cm⁻¹ the fit can be off by tens of cm⁻¹, and can hide a weak instability. A mode can be low because its atoms are heavy, so these shares needn't show which atom is held most loosely.", "At 300 K its phonons are strongly damped. Heat then also shifts their frequencies, which is left out, and can change the value by a third or more. The widths and the four-phonon share may be too high, and the conductivity too low, since the crystal has stiff bonds, with phonons up to 3684 cm⁻¹, and where such bonds swing, as in a molecular ion, this method can overstate four-phonon scattering. The 4f levels of Pr, which scatter phonons and hold heat in a real crystal, are left out. Hydrogen's zero-point motion is large, and its effect on the force constants is left out. In our test, r²SCAN gave LiH 1.5 times its measured conductivity, and NaH 3 times a pressed pellet's.", "A separate calculation of its harmonic spectrum, by frozen waves, found no imaginary mode at its own wavevectors."]}, "run_times": {"this_property": ["Drawing of randomly displaced supercells: 9 s on 4 vCPUs (AMD EPYC).", "Our DFT code, r²SCAN single point, 144 runs: from 5 s (90 atoms, 4 k-points) to 39 s (150 atoms, 2×2×2 k-mesh) on 16 vCPUs, summing to 29 min.", "Our DFT code, r²SCAN single point, 2 runs (90 atoms, 2 k-points): 18 to 20 s each on 4 vCPUs (Intel Xeon).", "Our DFT code, r²SCAN DFPT permittivity and Born charges with their ground state (30 atoms, 36 k-points): 91 s on 16 vCPUs (AMD EPYC).", "phono3py and FourPhonon, phonon Boltzmann transport with three-phonon scattering and randomly sampled four-phonon processes, after a fit of force constants to given forces (30 atoms, 175 three-phonon q-points): 25 min on 32 vCPUs (AMD EPYC).", "Together these used 22 vCPU-hours."]}}